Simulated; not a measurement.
{"material": "amorphous SiO₂/largely crystalline HfO₂ with an oxide layer of Po, at 3.6×10¹⁴ cations/cm²", "family": "thinner and thicker dipole layers between amorphous silica and largely crystalline hafnia", "design": {"dopant": "Po", "codopant": null, "share": 50, "cations": 4}, "added_cations_1e14_per_cm2": {"Po": 3.63}, "method": "Learned potentials made this structure. NEP89 quenched the two films, and PET-MAD relaxed them, and then, with every mass set to 25 u, melted the middle of the stack at 5000 K, held it at 3200 K for 4.5 ps, cooled it to 1400 K in 9 ps and then to 100 K, and relaxed it. r²SCAN at 500 eV (PAW, Γ point, dipole correction) then relaxed it for up to 12 steps, towards 0.12 eV/Å. Atoms tagged 0 stayed where the potentials put them, and those tagged 2 moved as one body. The undoped stacks' and crystalline oxides' values were calculated beforehand in the DFT code, with the same PAW files. A threshold shift is the vacuum step of a blank, which is the same stack with a layer of HfO₂, less this stack's. The blank's layer has as many cations as this one. What HSE06 adds to the blank is taken from a blank with eight. No cell was tested for whether bonds still join the silica to the hafnia.", "check_against_measurements": "At this dose the method failed its check. With La, Al and Y, mean shifts from the blank were 0.165 V off, where predicting no shift gives 0.166, though the three came out in the measured order. From the stack with no layer, which wasn't the check's zero, they were 0.05 V off. The measured values were interpolated or scaled from other doses, and the other elements and quantities are unchecked at this one. No measured shift was compared for Po.", "limits": "There is no silicon channel, gate metal or fixed charge, and the layer was put at the interface by hand. The potentials have no explicit long-range electrostatics. PET-MAD's energies favour large dipoles more than r²SCAN's do, so it probably exaggerates differences between layers. The slab's free faces can set its gap. The melt's height is fixed by an assumed volume for each oxide, which the added thickness mostly repeats.", "note": "This is one small glass. Its step scatters from glass to glass by 0.6 to 1.2 V, depending on the layer, so only the mean of many is a prediction. A state's shares are as the DFT code divides it among the atoms, and another division would give other shares.", "zero_of_the_shifts": "The blank only adds HfO₂ to HfO₂, which should shift nothing, yet its vacuum step lies 0.21 ± 0.05 V from that of the stack with no layer, for an unknown cause. So the zero of these shifts is unsure by about that much, and those from the blank were mostly more negative than the measured ones.", "threshold_shift_of_all_cells_V": {"mean": -0.795, "standard_error": 0.072, "cells": 125, "mean_from_the_stack_with_no_layer": -0.567}, "r2SCAN": {"vacuum_step_hafnia_less_silica_eV": -1.85, "slab_gap_eV": 3.108, "highest_filled_state_shares": {"O": 0.96, "Si": 0.01, "Hf": 0.03, "Po": 0.01}, "lowest_empty_state_shares": {"O": 0.46, "Si": 0.0, "Hf": 0.13, "Po": 0.41}, "threshold_shift_V": 0.032, "largest_force_left_eV_per_angstrom": 0.105, "dopants": {"Po": {"effective_coordination_number": 3.41, "oxygen_bond_angstrom": 2.049, "share_of_its_oxygens_on_Si": 0.31, "share_of_its_oxygens_on_Hf": 0.77}}, "Si_O_Si_bridges": 41, "oxygens_on_one_Si": 14, "O_O_bonds": 0}, "structure_from_the_learned_potentials": {"cell_angstrom": [10.5, 10.5, 28.0], "elements": "O O O Si O O Si Si O O O O O O Si O O Si Si O O O Si O O Si Si Si Si O O O Si Si O O O O O O O O O Si O Si O O O O O O Si Si Si O Si O Si O Si O O Si O Si Si O O O O O O O Hf Hf O O O Hf O O O Hf O Hf Hf O O O O Hf O Hf O O Hf O Hf O Hf O O Hf O Hf O O O O O O Hf O O O O Hf Hf Hf O O O O O Hf O Hf O O O Hf Hf Hf O O Hf O Hf O O O O O O O O Po O Po O O Po Po O O", "tags": "010101000100110001111001111100000010100001110011001100111000000011110011212111122111122221111111211112222122122221112211222111121211211221221121111111111111", "positions_angstrom": [[1.491, 1.993, 8.685], [0.658, 4.308, 12.074], [9.067, 2.102, 5.18], [3.156, 1.565, 11.427], [9.126, 8.83, 7.337], [9.202, 2.79, 14.727], [10.117, 4.784, 8.061], [3.852, 3.66, 6.348], [1.049, 8.034, 7.404], [5.3, 8.764, 9.654], [8.272, 7.332, 5.337], [5.706, 0.946, 7.906], [7.394, 2.162, 9.63], [0.404, 10.107, 8.927], [5.2, 6.271, 6.963], [8.322, 10.027, 5.142], [3.523, 3.583, 7.909], [0.732, 0.96, 9.726], [2.242, 4.337, 11.67], [8.668, 3.636, 11.48], [7.656, 7.704, 10.741], [2.605, 4.09, 5.436], [10.39, 8.672, 8.34], [1.757, 0.803, 11.014], [9.418, 6.157, 11.677], [8.429, 2.123, 10.882], [2.889, 6.01, 15.82], [9.85, 4.696, 11.198], [1.323, 4.971, 5.811], [8.034, 4.657, 5.533], [4.728, 7.453, 5.957], [4.507, 6.543, 8.41], [7.152, 0.854, 8.658], [3.943, 8.838, 6.253], [3.014, 7.63, 10.243], [4.949, 4.838, 6.259], [10.136, 4.708, 9.629], [9.481, 3.463, 7.357], [6.614, 1.457, 5.461], [8.233, 0.871, 7.439], [0.058, 4.29, 5.071], [7.499, 10.122, 9.623], [2.294, 4.174, 10.066], [4.057, 7.954, 9.06], [1.112, 4.947, 7.439], [1.286, 8.006, 5.791], [2.826, 2.94, 12.313], [3.781, 2.048, 10.012], [4.82, 10.1, 5.826], [6.773, 6.34, 7.224], [9.881, 1.597, 10.359], [10.064, 7.77, 9.647], [9.26, 3.594, 5.74], [5.319, 1.043, 6.316], [2.752, 2.946, 9.118], [3.738, 9.082, 14.58], [2.181, 9.069, 13.985], [9.29, 6.03, 7.422], [9.034, 8.709, 5.713], [0.013, 8.662, 5.063], [8.076, 6.075, 6.34], [2.578, 8.879, 5.403], [1.52, 6.485, 5.314], [8.101, 0.973, 5.816], [4.222, 0.722, 12.264], [3.29, 7.294, 11.816], [9.266, 7.664, 11.061], [9.74, 8.69, 12.19], [3.565, 8.89, 7.832], [4.25, 2.17, 5.92], [2.228, 8.206, 12.622], [9.529, 3.139, 18.12], [6.878, 5.237, 22.23], [3.504, 4.856, 16.836], [4.166, 5.474, 22.33], [5.882, 8.528, 17.88], [9.558, 0.579, 17.813], [4.813, 7.713, 12.261], [1.409, 5.674, 15.314], [4.283, 1.571, 22.37], [8.19, 0.122, 22.372], [0.885, 8.611, 14.806], [7.753, 7.41, 18.189], [0.364, 7.172, 16.305], [6.618, 3.247, 14.078], [6.948, 7.164, 21.544], [1.384, 3.43, 20.761], [5.244, 7.187, 22.763], [10.464, 3.354, 22.35], [2.976, 5.706, 12.074], [2.4, 6.801, 19.334], [5.544, 7.63, 14.314], [0.453, 8.441, 18.088], [7.657, 1.475, 14.143], [8.133, 1.364, 20.093], [6.917, 1.988, 16.412], [9.54, 8.945, 22.165], [1.995, 3.441, 18.857], [0.71, 1.966, 18.029], [4.192, 2.223, 15.317], [8.032, 1.851, 18.128], [8.007, 7.922, 22.937], [8.293, 6.047, 20.399], [9.156, 4.974, 21.924], [5.673, 1.821, 20.937], [2.516, 8.801, 18.348], [2.697, 1.981, 21.288], [4.876, 5.261, 20.515], [3.197, 9.241, 20.245], [2.312, 4.887, 21.767], [2.961, 10.363, 22.529], [8.465, 8.878, 20.455], [6.368, 3.743, 20.782], [2.075, 0.212, 13.873], [2.477, 7.316, 16.798], [5.043, 6.724, 18.297], [10.239, 6.634, 22.41], [4.156, 8.801, 22.0], [9.157, 8.721, 14.144], [9.034, 9.092, 18.164], [4.613, 3.522, 22.844], [5.474, 10.382, 22.49], [8.001, 3.161, 21.828], [9.47, 6.754, 14.712], [10.104, 5.902, 17.609], [3.69, 5.487, 18.703], [6.136, 0.25, 14.308], [9.368, 1.666, 21.707], [7.781, 4.843, 16.369], [0.188, 0.216, 22.317], [4.168, 9.481, 17.629], [8.388, 5.49, 18.269], [6.81, 10.481, 20.864], [4.236, 0.563, 14.252], [7.006, 3.781, 18.919], [2.859, 7.214, 22.226], [1.67, 0.085, 20.796], [9.16, 8.702, 16.245], [1.276, 6.692, 21.018], [5.781, 8.635, 20.597], [0.302, 1.708, 20.209], [0.098, 5.042, 20.396], [0.818, 8.661, 21.133], [9.461, 0.306, 14.306], [7.071, 10.156, 18.526], [7.312, 8.466, 13.496], [4.01, 6.359, 14.754], [5.64, 3.558, 15.852], [6.523, 5.895, 14.276], [0.452, 1.794, 14.23], [7.862, 1.304, 12.159], [1.122, 1.828, 16.096], [8.337, 5.052, 14.392], [6.461, 9.236, 11.224], [6.147, 8.342, 16.013], [1.732, 0.224, 18.725]]}, "structure_after_r2SCAN": {"cell_angstrom": [10.5, 10.5, 28.0], "elements": "O O O Si O O Si Si O O O O O O Si O O Si Si O O O Si O O Si Si Si Si O O O Si Si O O O O O O O O O Si O Si O O O O O O Si Si Si O Si O Si O Si O O Si O Si Si O O O O O O O Hf Hf O O O Hf O O O Hf O Hf Hf O O O O Hf O Hf O O Hf O Hf O Hf O O Hf O Hf O O O O O O Hf O O O O Hf Hf Hf O O O O O Hf O Hf O O O Hf Hf Hf O O Hf O Hf O O O O O O O O Po O Po O O Po Po O O", "tags": "010101000100110001111001111100000010100001110011001100111000000011110011212111122111122221111111211112222122122221112211222111121211211221221121111111111111", "positions_angstrom": [[1.491, 1.993, 8.685], [0.613, 4.245, 12.071], [9.067, 2.102, 5.18], [3.113, 1.526, 11.421], [9.126, 8.83, 7.337], [9.037, 2.592, 14.71], [10.117, 4.784, 8.061], [3.852, 3.66, 6.348], [1.049, 8.034, 7.404], [5.207, 8.779, 9.72], [8.272, 7.332, 5.337], [5.706, 0.946, 7.906], [7.382, 2.167, 9.629], [0.388, 10.112, 8.916], [5.2, 6.271, 6.963], [8.322, 10.027, 5.142], [3.523, 3.583, 7.909], [0.706, 0.965, 9.712], [2.196, 4.277, 11.677], [8.635, 3.6, 11.513], [7.604, 7.658, 10.677], [2.605, 4.09, 5.436], [10.39, 8.672, 8.34], [1.713, 0.783, 11.002], [9.384, 6.125, 11.65], [8.398, 2.096, 10.89], [2.745, 5.739, 15.834], [9.815, 4.662, 11.196], [1.323, 4.971, 5.811], [8.034, 4.657, 5.533], [4.728, 7.453, 5.957], [4.507, 6.543, 8.41], [7.152, 0.854, 8.658], [3.943, 8.838, 6.253], [2.941, 7.567, 10.206], [4.949, 4.838, 6.259], [10.109, 4.665, 9.629], [9.481, 3.463, 7.357], [6.614, 1.457, 5.461], [8.233, 0.871, 7.439], [0.058, 4.29, 5.071], [7.442, 10.13, 9.656], [2.279, 4.141, 10.075], [4.018, 7.938, 9.059], [1.112, 4.947, 7.439], [1.286, 8.006, 5.791], [2.787, 2.886, 12.323], [3.767, 2.022, 10.023], [4.82, 10.1, 5.826], [6.773, 6.34, 7.224], [9.853, 1.581, 10.37], [10.052, 7.771, 9.648], [9.26, 3.594, 5.74], [5.319, 1.043, 6.316], [2.758, 2.934, 9.116], [3.558, 8.856, 14.58], [2.006, 8.872, 13.978], [9.29, 6.03, 7.422], [9.034, 8.709, 5.713], [0.013, 8.662, 5.063], [8.076, 6.075, 6.34], [2.578, 8.879, 5.403], [1.52, 6.485, 5.314], [8.101, 0.973, 5.816], [4.112, 0.615, 12.27], [3.186, 7.23, 11.779], [9.207, 7.625, 11.028], [9.594, 8.648, 12.196], [3.565, 8.89, 7.832], [4.25, 2.17, 5.92], [2.063, 8.079, 12.576], [9.31, 2.787, 18.158], [6.688, 4.858, 22.269], [3.299, 4.569, 16.872], [3.976, 5.096, 22.369], [5.681, 8.194, 17.894], [9.358, 0.226, 17.869], [4.679, 7.673, 12.271], [1.278, 5.415, 15.269], [4.092, 1.193, 22.408], [8.0, -0.256, 22.411], [0.728, 8.38, 14.808], [7.549, 7.053, 18.218], [0.198, 6.89, 16.283], [6.395, 3.029, 14.142], [6.757, 6.786, 21.582], [1.194, 3.052, 20.8], [5.054, 6.808, 22.802], [10.274, 2.976, 22.388], [2.927, 5.644, 12.08], [2.146, 6.41, 19.334], [5.393, 7.401, 14.278], [0.26, 8.094, 18.1], [7.496, 1.291, 14.126], [7.933, 1.003, 20.14], [6.74, 1.702, 16.44], [9.35, 8.566, 22.204], [1.807, 3.055, 18.895], [0.502, 1.603, 18.079], [4.0, 1.942, 15.371], [7.821, 1.478, 18.187], [7.816, 7.544, 22.975], [8.103, 5.669, 20.438], [8.966, 4.595, 21.962], [5.483, 1.442, 20.975], [2.342, 8.459, 18.384], [2.506, 1.602, 21.327], [4.686, 4.883, 20.554], [2.998, 8.852, 20.283], [2.122, 4.508, 21.806], [2.77, 9.985, 22.568], [8.275, 8.499, 20.494], [6.178, 3.364, 20.82], [1.897, 0.018, 13.878], [2.296, 7.047, 16.785], [4.752, 6.45, 18.363], [10.049, 6.255, 22.448], [3.965, 8.422, 22.038], [9.005, 8.497, 14.152], [8.846, 8.729, 18.185], [4.423, 3.143, 22.883], [5.284, 10.003, 22.528], [7.811, 2.783, 21.867], [9.313, 6.511, 14.662], [9.875, 5.572, 17.508], [3.474, 5.128, 18.76], [5.975, 0.056, 14.251], [9.177, 1.288, 21.745], [7.481, 4.632, 16.378], [-0.002, -0.162, 22.356], [3.987, 9.183, 17.684], [8.219, 5.132, 18.298], [6.62, 10.103, 20.903], [4.068, 0.333, 14.24], [6.775, 3.409, 18.936], [2.669, 6.836, 22.264], [1.479, -0.294, 20.835], [8.979, 8.406, 16.256], [1.086, 6.313, 21.057], [5.59, 8.257, 20.635], [0.103, 1.337, 20.242], [-0.101, 4.659, 20.42], [0.628, 8.282, 21.171], [9.268, 0.092, 14.361], [6.876, 9.812, 18.556], [7.174, 8.322, 13.495], [3.932, 6.071, 14.829], [5.464, 3.235, 15.919], [6.435, 5.737, 14.033], [0.263, 1.546, 14.276], [7.808, 1.25, 12.15], [0.895, 1.528, 16.129], [8.14, 4.839, 14.431], [6.443, 9.169, 11.218], [5.964, 8.037, 16.023], [1.542, -0.134, 18.754]]}, "run_times": ["melt and quench of 2 cells with the learned potential PET-MAD, 64 runs (156 atoms): 1,996 to 5,693 s each on 4 vCPUs (AMD EPYC, Intel Xeon).", "r²SCAN relaxation, 128 runs (156 atoms): 351 to 2,498 s each on 16 vCPUs (AMD EPYC, Intel Xeon).", "HSE06 single point, 4 runs (156 atoms): 860 to 1,402 s each on 16 vCPUs (AMD EPYC, Intel Xeon)."]}